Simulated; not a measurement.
{"subject": "Diffusion of Br along the coincidence interface of Cu(111) with Si-terminated 3C-SiC(111)", "series": ["Solutes and the host's own atoms diffusing along the coincidence interface of Cu(111) with Si-terminated 3C-SiC(111), in which the moving element changes", "Diffusion of Br along interfaces of Cu (fcc), in which the liner or cap changes"], "method": "Plane-wave PAW r²SCAN, at a cutoff of 450 eV, with no spin–orbit coupling, zero-point energy, tunnelling or entropy. The periodic cell has 163 sites and one defect, 9.1 Å from its images. Its size is fixed, as are the atoms at its second interface, 14.4 Å away through the Cu and 10.3 Å on the other side. The perfect crystal's cell has 108 sites, and meshes that are about as dense. A learned potential proposed the defect's forms and the hops between them, some of several atoms at once, from 4.5 Å into the Cu, where heights are negative, to 1.0 Å beyond the interface. The guest wasn't tried on the sites of the SiC or inside that, where it may lie lower. An optimiser of ours then relaxed on r²SCAN's forces the forms that might be lowest, and the forms and saddles of the lowest routes, aiming at 0.03 eV/Å, on 6 k-points and with a Gaussian smearing of 0.25 eV. Those runs had no spin. It passed by those of the host's hops that the potential, corrected by the case's DFT results, put about 0.3 eV or more under their route's top. Hops in which atoms pass from site to site in a ring round the cell were left out. Each relaxed hop was traced from end to end, in steps that move no atom by more than about 1 Å, so a short one may have no points but its ends and its top. No frequencies were calculated. Each energy is a single point on 34 k-points, with a search for lower electronic states, extrapolated from a smearing of 0.15 eV. There the program solves a few k-points and interpolates to the rest, and the search's trials take a coarser mesh. The other methods are such single points on r²SCAN's deciding structures, on 34 k-points, scaled to their own volume of Cu: PBEsol (390 eV, lengths × 0.9964) and RPBE (390 eV, lengths × 1.0269). Lengths, charges and moments are r²SCAN's. A route is a chain of hops that carries Br on without end, at least partly along the named direction, and its migration barrier is its highest point over that defect's lowest form. A guest and its vacancy or extra atom travel together, within about half the cell's width, so routes on which they part are left out. Each activation energy counts from the lowest state in its own cell, so where the interface binds the mover it can have a higher one than the crystal and still carry more. An activation energy adds the cost of forming that defect from the lowest state of Br in the same cell, with the host's atoms taken from or given to the perfect crystal.", "known_errors": "In random cases without a gap, a second search, twice as hard and on another potential, changed the easiest direction's value by 0.03 eV on average (2% of the mean value), and by over 0.1 eV in 4 of 32, and the other direction's by 0.02 eV on average (1% of the mean value), and by over 0.1 eV in 3 of 32. In tests, mostly of metals' grain boundaries, a new search in a cell of about twice the area changed the easiest direction's value by 0.15 eV on average (8% of the mean value), and by over 0.1 eV in 7 of 12, and the other direction's by 0.13 eV on average (6% of the mean value), and by over 0.1 eV in 3 of 11. One ordered boundary or interface at 0 K isn't a real one, which is more disordered and has many routes.", "lab_check": "This sort missed its lab check, of activation energies along wires' interfaces. Differences between liners or caps were off by 0.39 eV, or 128% of their measured size. Real liners and caps are often amorphous, and ours are crystals.", "clean_interface": {"method": "r²SCAN", "surface_cells_of_wire_and_partner": [13, 9], "angle_between_their_shortest_lattice_vectors_deg": 13.9, "wire_strain_percent": 0, "partner_principal_strains_percent": [-1.4, -1.4], "wire_thickness_A": 14.4, "partner_thickness_A": 10.3, "wire_atoms_in_a_full_layer": 13, "wire_atoms_added_at_the_interface": 0, "wires_outer_layers": [{"atoms": 13, "spacing_from_the_partners_first_layer_A": 2.2}], "pairs_across_the_interface": {"Cu-C": {"shortest_A": 2.81}, "Cu-Si": {"shortest_A": 2.33, "within_2.92_A": {"pairs_per_nm2": 26.4, "mean_A": 2.55}}}, "work_of_separation_J_m2": 3.3, "work_of_parting_one_layer_within_the_wire_J_m2": 2.95, "found_by": "learned potentials' searches over translations and the number of the wire's atoms, with the lowest forms relaxed in r²SCAN. The orientation and termination were chosen, and the interface was kept sharp."}, "doubts": ["Some of these results are doubtful; see the notes after them."], "in_the_perfect_crystal": [{"defect": "Br on a site", "searched": {"PET-MAD": {"starts": 5, "forms": 1}, "r²SCAN": {"forms": 1}}, "forms": [{"form": "A", "Br": {"neighbours_A": {"Cu": [2.64, 2.64, 2.64, 2.64, 2.64, 2.64, 2.64, 2.64, 2.64, 2.64, 2.64, 2.64]}, "next_atom_beyond_those_A": 3.6, "Voronoi_volume_A3": 13.0, "from_the_nearest_Cu_site_A": 0.0, "Bader_charge_e": -0.46}, "over_the_lowest_form_eV": {"r²SCAN": 0.0}}], "lowest_form_over_the_lowest_state_of_Br_here_eV": {"r²SCAN": 0.0, "PBEsol": 0.0, "RPBE": 0.0}}, {"defect": "Br in place of Cu, with one Cu vacancy", "searched": {"PET-MAD": {"starts": 20, "forms": 5, "paths": 9}, "r²SCAN": {"forms": 2, "paths": 2, "further_tops_looked_at": 1}}, "forms": [{"form": "A", "Br": {"neighbours_A": {"Cu": [2.43, 2.43, 2.43, 2.44, 2.69, 2.7]}, "next_atom_beyond_those_A": 3.02, "Voronoi_volume_A3": 15.3, "from_the_nearest_Cu_site_A": 0.75, "Bader_charge_e": -0.44}, "emptiest_Cu_site_before_it_was_emptied": {"neighbours_A": {"Cu": [2.53, 2.53, 2.53, 2.53, 2.53, 2.53, 2.53, 2.53, 2.53, 2.53, 2.53, 2.53]}, "next_atom_beyond_those_A": 3.58, "Voronoi_volume_A3": 11.4}, "nearest_atom_to_that_site_now_A": 1.78, "Br_to_that_A": 1.78, "over_the_lowest_form_eV": {"r²SCAN": 0.0}}, {"form": "B", "Br": {"neighbours_A": {"Cu": [2.63, 2.63, 2.63, 2.63, 2.63, 2.63, 2.63, 2.64, 2.64, 2.64, 2.66, 2.66]}, "next_atom_beyond_those_A": 3.58, "Voronoi_volume_A3": 13.0, "from_the_nearest_Cu_site_A": 0.01, "Bader_charge_e": -0.46}, "emptiest_Cu_site_before_it_was_emptied": {"neighbours_A": {"Cu": [2.53, 2.53, 2.53, 2.53, 2.53, 2.53, 2.53, 2.53, 2.53, 2.53, 2.53, 2.53]}, "next_atom_beyond_those_A": 3.58, "Voronoi_volume_A3": 11.4}, "nearest_atom_to_that_site_now_A": 2.41, "Br_to_that_A": 4.37, "over_the_lowest_form_eV": {"r²SCAN": 0.77}}], "lowest_form_over_the_lowest_state_of_Br_here_eV": {"r²SCAN": 0.37, "PBEsol": 0.56, "RPBE": 0.32}, "main_hops": [{"hop": 1, "between_forms": ["A", "A"], "atoms_that_move_A": [["Br", 1.03]], "Br_at_the_top": {"neighbours_A": {"Cu": [2.4, 2.4, 2.4, 2.41]}, "next_atom_beyond_those_A": 2.84, "Voronoi_volume_A3": 15.7, "Bader_charge_e": -0.44}, "top_over_its_two_ends_eV": {"r²SCAN": [0.02, 0.02]}, "top_over_the_lowest_form_eV": {"r²SCAN": 0.02}}, {"hop": 2, "between_forms": ["A", "B"], "atoms_that_move_A": [["Cu", 2.42]], "Cu_at_the_top": {"neighbours_A": {"Cu": [2.32, 2.34, 2.36, 2.38]}, "next_atom_beyond_those_A": 2.63, "Voronoi_volume_A3": 14.4, "Bader_charge_e": 0.08}, "top_over_its_two_ends_eV": {"r²SCAN": [1.07, 0.3]}, "top_over_the_lowest_form_eV": {"r²SCAN": 1.07}}], "lowest_route_in_any_direction": {"hops_in_a_repeat": 7, "repeat_A": 2.53, "highest_hop": 2, "migration_barrier_eV": {"r²SCAN": 1.07, "PBEsol": 1.03, "RPBE": 0.93}}}, {"defect": "Br as an interstitial, or on a site beside an interstitial Cu atom", "not_calculated": "The learned potential put this defect's forms, and any routes that it found, over 1 eV above another's."}], "at_the_interface": [{"defect": "Br on a site", "searched": {"PET-MAD": {"starts": 26, "forms": 10}, "r²SCAN": {"forms": 1}}, "forms": [{"form": "A", "Br": {"height_A": -0.91, "neighbours_A": {"Si": [2.34], "Cu": [2.63, 2.63, 2.64, 2.66, 2.67, 2.67, 2.85, 2.85, 2.86]}, "next_atom_beyond_those_A": 3.23, "Voronoi_volume_A3": 14.6, "from_the_nearest_Cu_site_A": 0.32, "Bader_charge_e": -0.63}, "over_the_lowest_form_eV": {"r²SCAN": 0.0}}], "lowest_form_over_the_lowest_state_of_Br_here_eV": {"r²SCAN": 0.0, "PBEsol": 0.0, "RPBE": 0.0}}, {"defect": "Br in place of Cu, with one Cu vacancy", "searched": {"PET-MAD": {"starts": 240, "forms": 199, "paths": 481}, "r²SCAN": {"forms": 22, "paths": 19, "further_tops_looked_at": 12}}, "forms": [{"form": "A", "Br": {"height_A": -0.94, "neighbours_A": {"Si": [2.33], "Cu": [2.42, 2.46, 2.56]}, "next_atom_beyond_those_A": 2.94, "Voronoi_volume_A3": 17.4, "from_the_nearest_Cu_site_A": 0.89, "Bader_charge_e": -0.64}, "emptiest_Cu_site_before_it_was_emptied": {"height_A": -1.07, "neighbours_A": {"Cu": [2.47, 2.51, 2.51, 2.54, 2.55, 2.56, 2.57, 2.57, 2.58], "Si": [2.6, 2.74]}, "next_atom_beyond_those_A": 3.11, "Voronoi_volume_A3": 12.4}, "nearest_atom_to_that_site_now_A": 1.61, "Br_to_that_A": 1.61, "over_the_lowest_form_eV": {"r²SCAN": 0.0}}, {"form": "B", "Br": {"height_A": -0.95, "neighbours_A": {"Si": [2.33], "Cu": [2.43, 2.46, 2.57]}, "next_atom_beyond_those_A": 2.92, "Voronoi_volume_A3": 17.3, "from_the_nearest_Cu_site_A": 0.82, "Bader_charge_e": -0.63}, "emptiest_Cu_site_before_it_was_emptied": {"height_A": -1.0, "neighbours_A": {"Cu": [2.47, 2.52, 2.52, 2.54, 2.56, 2.58, 2.6, 2.62, 2.62], "Si": [2.57, 2.69, 3.07], "C": [2.81]}, "next_atom_beyond_those_A": 3.63, "Voronoi_volume_A3": 12.4}, "nearest_atom_to_that_site_now_A": 1.67, "Br_to_that_A": 1.67, "over_the_lowest_form_eV": {"r²SCAN": 0.0}}, {"form": "C", "Br": {"height_A": -0.93, "neighbours_A": {"Si": [2.33], "Cu": [2.41, 2.56, 2.58]}, "next_atom_beyond_those_A": 2.85, "Voronoi_volume_A3": 17.2, "from_the_nearest_Cu_site_A": 0.74, "Bader_charge_e": -0.63}, "emptiest_Cu_site_before_it_was_emptied": {"height_A": -1.07, "neighbours_A": {"Cu": [2.47, 2.51, 2.51, 2.54, 2.55, 2.56, 2.57, 2.57, 2.58], "Si": [2.6, 2.74]}, "next_atom_beyond_those_A": 3.11, "Voronoi_volume_A3": 12.4}, "nearest_atom_to_that_site_now_A": 2.09, "Br_to_that_A": 2.12, "over_the_lowest_form_eV": {"r²SCAN": 0.23}}, {"form": "D", "Br": {"height_A": -0.93, "neighbours_A": {"Si": [2.36], "Cu": [2.38, 2.54, 2.58, 2.78, 2.89, 2.93, 2.96]}, "next_atom_beyond_those_A": 3.06, "Voronoi_volume_A3": 16.0, "from_the_nearest_Cu_site_A": 0.97, "Bader_charge_e": -0.62}, "emptiest_Cu_site_before_it_was_emptied": {"height_A": -1.16, "neighbours_A": {"Si": [2.39], "Cu": [2.47, 2.49, 2.52, 2.52, 2.53, 2.54, 2.54, 2.55, 2.57]}, "next_atom_beyond_those_A": 3.22, "Voronoi_volume_A3": 12.3}, "nearest_atom_to_that_site_now_A": 1.89, "Br_to_that_A": 2.67, "host_atoms_well_off_their_sites": 2, "over_the_lowest_form_eV": {"r²SCAN": 1.05}}], "lowest_form_over_the_lowest_state_of_Br_here_eV": {"r²SCAN": 0.18, "PBEsol": 0.4, "RPBE": 0.17}, "main_hops": [{"hop": 1, "between_forms": ["one that isn't listed", "one that isn't listed"], "atoms_that_move_A": [["Cu", 3.02], ["Cu", 2.85]], "Cu_at_the_top": {"height_A": -1.08, "neighbours_A": {"Cu": [2.3, 2.37, 2.5, 2.68, 2.86], "Si": [2.46], "Br": [2.47]}, "next_atom_beyond_those_A": 2.95, "Voronoi_volume_A3": 14.7, "Bader_charge_e": 0.09}, "top_over_the_lowest_form_eV": {"r²SCAN": 1.5}}, {"hop": 2, "between_forms": ["D", "C"], "atoms_that_move_A": [["Br", 2.46], ["Cu", 1.22], ["Cu", 1.18], ["Cu", 1.13], ["Cu", 1.01], ["Cu", 0.99], ["Cu", 0.95], ["Cu", 0.9], ["Cu", 0.81]], "Br_at_the_top": {"height_A": -1.17, "neighbours_A": {"Cu": [2.46, 2.47, 2.51, 2.59, 2.78, 2.83, 2.88, 3.04], "Si": [2.76, 3.02]}, "next_atom_beyond_those_A": 3.19, "Voronoi_volume_A3": 15.8, "Bader_charge_e": -0.47}, "top_over_its_two_ends_eV": {"r²SCAN": [0.54, 1.36]}, "top_over_the_lowest_form_eV": {"r²SCAN": 1.59}}], "lowest_route_along_[-101]": {"hops_in_a_repeat": 21, "repeat_A": {"[-101]": 6.32, "[1-21]": 6.57}, "highest_hop": 2, "migration_barrier_eV": {"r²SCAN": 1.59, "PBEsol": 1.26, "RPBE": 1.41}}, "lowest_route_along_[1-21]": {"hops_in_a_repeat": 21, "repeat_A": {"[-101]": 6.32, "[1-21]": 6.57}, "highest_hop": 2, "migration_barrier_eV": {"r²SCAN": 1.59, "PBEsol": 1.26, "RPBE": 1.41}}}, {"defect": "Br as an interstitial, or on a site beside an interstitial Cu atom", "not_calculated": "The learned potential put this defect's forms, and any routes that it found, over 1 eV above another's."}], "result": {"in the perfect crystal": {"carried_in_r²SCAN_by": "Br in place of Cu, with one Cu vacancy", "activation_energy_eV": {"r²SCAN": 1.44, "PBEsol": 1.59, "RPBE": 1.25}}, "along [-101]": {"carried_in_r²SCAN_by": "Br in place of Cu, with one Cu vacancy", "activation_energy_eV": {"r²SCAN": 1.78, "PBEsol": 1.67, "RPBE": 1.58}}, "along [1-21]": {"carried_in_r²SCAN_by": "Br in place of Cu, with one Cu vacancy", "activation_energy_eV": {"r²SCAN": 1.78, "PBEsol": 1.67, "RPBE": 1.58}}, "segregation_energy_eV_negative_if_bound": {"r²SCAN": -1.37, "PBEsol": -1.16, "RPBE": -1.29}, "easiest_top_over_the_lowest_state_in_the_perfect_crystal_eV": {"r²SCAN": 0.4, "PBEsol": 0.51, "RPBE": 0.3}, "easiest_direction_less_the_perfect_crystal_eV": {"r²SCAN": 0.33, "PBEsol": 0.07, "RPBE": 0.33}, "agreement": "The methods agree on the sign. In r²SCAN, PBEsol and RPBE the activation energy is higher along the interface. They span 0.26 eV, or 79% of the largest.", "with_the_segregation_energy_counted": {"about": "That difference plus the segregation energy is the change in the activation energy of the flux of Br, while it's dilute and in equilibrium with the perfect crystal. A strongly bound one soon fills its sites, and then gains less.", "easiest_direction_less_the_perfect_crystal_eV": {"r²SCAN": -1.04, "PBEsol": -1.08, "RPBE": -0.95}, "agreement": "The methods agree on the sign. In r²SCAN, PBEsol and RPBE that flux has a lower activation energy along the interface. They span 0.13 eV, or 12% of the largest."}, "log10_rates": {"about": "The common logarithm of (kT/h) exp(−E/kT), per second, with that activation energy as E. The prefactor is assumed, and entropies and correlation are left out, so it may be off by a few powers of ten.", "at_100_C": {"easiest direction": {"r²SCAN": -11.2, "PBEsol": -9.7, "RPBE": -8.4, "spread": 2.8}, "perfect crystal": {"r²SCAN": -6.6, "PBEsol": -8.6, "RPBE": -4.0, "spread": 4.6}}, "at_400_C": {"easiest direction": {"r²SCAN": -0.2, "PBEsol": 0.6, "RPBE": 1.3, "spread": 1.5}, "perfect crystal": {"r²SCAN": 2.4, "PBEsol": 1.2, "RPBE": 3.8, "spread": 2.6}}}}, "structures": {"of": "Br in place of Cu, with one Cu vacancy, at the interface, relaxed in r²SCAN", "cell_A": [[8.8487, 2.1895, 0.0], [-6.3205, 6.5684, 0.0], [0.0, 0.0, 24.6907]], "interface_at_z_A": 12.35, "symbols": "Si Si Si Si Si Si Si Si Si C C C C C C C C C Cu Cu Cu Cu Cu Cu Cu Cu Cu Cu Cu Cu Cu Si Si Si Si Si Si Si Si Si C C C C C C C C C Si Si Si Si Si Si Si Si Si C C C C C C C C C Si Si Si Si Si Si Si Si Si C C C C C C C C C Cu Cu Cu Cu Cu Cu Cu Cu Cu Cu Cu Cu Cu Cu Cu Cu Cu Cu Cu Cu Cu Cu Cu Cu Cu Cu Cu Cu Cu Cu Cu Cu Cu Cu Cu Cu Cu Cu Cu Cu Cu Cu Cu Cu Cu Cu Cu Cu Cu Cu Cu Cu Cu Cu Cu Cu Cu Cu Cu Cu Cu Cu Cu Cu Cu Cu Cu Cu Cu Cu Cu Cu Cu Cu Cu Cu Br", "lowest_form_A": [[-2.1, 2.19, 21.06], [-6.31, 6.56, 21.04], [0.85, 2.91, 21.06], [-4.21, 4.38, 21.06], [-3.35, 7.3, 21.06], [3.8, 3.65, 21.06], [-1.25, 5.11, 21.08], [5.92, 1.46, 21.06], [1.69, 5.83, 21.06], [-0.83, 3.4, 21.69], [1.28, 1.2, 21.67], [2.11, 4.13, 21.62], [-2.94, 5.59, 21.69], [4.23, 1.94, 21.62], [5.06, 4.87, 21.62], [0.01, 6.33, 21.69], [7.19, 2.69, 21.67], [2.94, 7.06, 21.67], [5.03, 4.46, 23.58], [3.69, 6.58, 23.55], [-6.31, 6.56, 23.5], [-1.25, 2.24, 23.5], [-2.57, 4.43, 23.49], [-3.74, 6.54, 23.5], [1.32, 2.08, 23.55], [-0.01, 4.31, 23.49], [-1.18, 6.58, 23.49], [3.9, 2.17, 23.58], [2.48, 4.3, 23.58], [1.23, 6.54, 23.5], [6.4, 2.28, 23.55], [2.95, 0.73, 13.44], [-1.31, 5.13, 13.41], [-0.43, 8.0, 13.44], [0.83, 2.93, 13.74], [1.71, 5.86, 13.44], [-6.33, 6.56, 13.44], [3.81, 3.65, 13.46], [-4.2, 4.39, 13.46], [6.74, 4.36, 13.44], [4.22, 1.94, 14.12], [0.0, 6.3, 14.1], [7.16, 2.66, 14.11], [2.12, 4.15, 14.13], [2.96, 7.06, 14.12], [1.26, 1.21, 14.12], [5.06, 4.87, 14.12], [-2.96, 5.61, 14.14], [-0.87, 3.42, 14.12], [-2.95, 5.6, 16.02], [-0.86, 3.41, 16.03], [0.0, 6.32, 16.0], [1.26, 1.2, 16.03], [2.12, 4.14, 16.04], [2.95, 7.06, 16.01], [4.22, 1.94, 16.01], [5.06, 4.86, 16.01], [7.16, 2.67, 16.0], [-1.68, 6.81, 16.64], [0.42, 4.62, 16.64], [1.26, 7.54, 16.63], [2.53, 2.43, 16.64], [3.38, 5.36, 16.64], [-4.64, 6.08, 16.65], [5.48, 3.16, 16.64], [-2.54, 3.9, 16.65], [-0.43, 1.7, 16.63], [-2.53, 3.89, 18.54], [-0.42, 1.7, 18.52], [0.42, 4.62, 18.54], [-4.63, 6.08, 18.53], [2.54, 2.43, 18.54], [3.38, 5.35, 18.54], [-1.68, 6.81, 18.54], [5.48, 3.16, 18.53], [1.27, 7.54, 18.52], [-1.26, 5.11, 19.17], [0.84, 2.91, 19.16], [1.69, 5.84, 19.15], [-3.36, 7.29, 19.15], [3.8, 3.65, 19.15], [-4.21, 4.38, 19.16], [-0.41, 8.03, 19.16], [-2.1, 2.19, 19.15], [-6.32, 6.57, 19.14], [6.33, 3.66, 0.9], [5.06, 5.86, 0.9], [-5.03, 5.85, 0.89], [0.0, 1.45, 0.89], [-1.27, 3.65, 0.87], [-2.49, 5.85, 0.87], [2.57, 1.45, 0.9], [1.27, 3.61, 0.89], [0.03, 5.81, 0.87], [5.11, 1.45, 0.9], [3.81, 3.64, 0.91], [2.54, 5.82, 0.9], [1.3, 8.01, 0.89], [7.62, 2.91, 2.95], [-2.5, 2.92, 2.95], [-3.75, 5.12, 2.94], [1.3, 0.72, 2.95], [0.02, 2.91, 2.94], [-1.23, 5.1, 2.94], [-2.48, 7.29, 2.95], [2.56, 2.9, 2.96], [1.3, 5.09, 2.94], [0.05, 7.28, 2.95], [5.1, 2.91, 2.96], [3.83, 5.1, 2.95], [2.56, 7.29, 2.95], [-2.48, 4.38, 5.0], [-3.74, 6.56, 5.0], [1.31, 2.17, 5.0], [0.05, 4.36, 5.0], [-1.21, 6.56, 5.01], [3.85, 2.17, 5.01], [2.58, 4.36, 5.0], [1.31, 6.54, 5.0], [6.37, 2.17, 5.01], [5.11, 4.37, 5.0], [3.84, 6.56, 4.99], [-6.27, 6.55, 4.99], [-1.22, 2.18, 5.0], [-1.22, 3.65, 7.05], [-2.46, 5.84, 7.08], [2.6, 1.44, 7.06], [1.34, 3.62, 7.05], [0.06, 5.81, 7.07], [5.13, 1.45, 7.09], [3.87, 3.64, 7.06], [2.6, 5.81, 7.04], [1.32, 7.99, 7.04], [6.37, 3.64, 7.06], [5.12, 5.84, 7.06], [-4.99, 5.81, 7.03], [0.06, 1.42, 7.02], [0.02, 2.86, 8.98], [-1.18, 5.09, 9.16], [-2.43, 7.31, 9.17], [2.64, 2.9, 9.1], [1.36, 5.08, 9.08], [0.08, 7.24, 9.13], [5.14, 2.91, 9.17], [3.88, 5.1, 9.12], [2.62, 7.27, 9.09], [7.64, 2.86, 9.07], [-2.48, 2.93, 9.12], [-3.69, 5.12, 9.13], [1.35, 0.68, 9.06], [-1.16, 6.5, 11.28], [3.91, 2.18, 11.34], [2.77, 4.5, 11.27], [1.4, 6.49, 11.16], [6.41, 2.05, 11.2], [5.14, 4.37, 11.33], [3.97, 6.63, 11.18], [-6.23, 6.53, 11.11], [-1.38, 2.04, 11.13], [-2.38, 4.38, 11.27], [-3.7, 6.63, 11.19], [0.83, 2.99, 11.41]], "top_of_the_easiest_route_A": [[-2.1, 2.19, 21.06], [-6.31, 6.56, 21.04], [0.85, 2.91, 21.06], [-4.21, 4.38, 21.06], [-3.35, 7.3, 21.06], [3.8, 3.65, 21.06], [-1.25, 5.11, 21.08], [5.92, 1.46, 21.06], [1.69, 5.83, 21.06], [-0.83, 3.4, 21.69], [1.28, 1.2, 21.67], [2.11, 4.13, 21.62], [-2.94, 5.59, 21.69], [4.23, 1.94, 21.62], [5.06, 4.87, 21.62], [0.01, 6.33, 21.69], [7.19, 2.69, 21.67], [2.94, 7.06, 21.67], [5.03, 4.46, 23.58], [3.69, 6.58, 23.55], [-6.31, 6.56, 23.5], [-1.25, 2.24, 23.5], [-2.57, 4.43, 23.49], [-3.74, 6.54, 23.5], [1.32, 2.08, 23.55], [-0.01, 4.31, 23.49], [-1.18, 6.58, 23.49], [3.9, 2.17, 23.58], [2.48, 4.3, 23.58], [1.23, 6.54, 23.5], [6.4, 2.28, 23.55], [2.98, 0.71, 13.46], [-1.26, 5.09, 13.58], [-0.41, 8.01, 13.41], [0.88, 2.83, 13.47], [1.8, 5.8, 13.5], [-6.28, 6.54, 13.44], [3.82, 3.62, 13.46], [-4.15, 4.36, 13.45], [6.76, 4.34, 13.42], [4.24, 1.92, 14.12], [0.06, 6.3, 14.06], [7.19, 2.64, 14.09], [2.13, 4.08, 14.12], [3.01, 7.04, 14.13], [1.3, 1.16, 14.15], [5.08, 4.84, 14.11], [-2.93, 5.58, 14.16], [-0.81, 3.38, 14.09], [-2.93, 5.58, 16.05], [-0.82, 3.38, 16.0], [0.04, 6.31, 16.0], [1.29, 1.19, 16.02], [2.13, 4.11, 16.02], [2.98, 7.04, 16.02], [4.24, 1.93, 16.01], [5.08, 4.84, 16.01], [7.18, 2.66, 15.99], [-1.65, 6.79, 16.63], [0.44, 4.61, 16.63], [1.29, 7.53, 16.62], [2.55, 2.41, 16.64], [3.39, 5.33, 16.64], [-4.61, 6.06, 16.66], [5.5, 3.14, 16.63], [-2.5, 3.87, 16.64], [-0.4, 1.68, 16.62], [-2.51, 3.88, 18.54], [-0.41, 1.69, 18.52], [0.44, 4.61, 18.53], [-4.62, 6.07, 18.54], [2.55, 2.42, 18.54], [3.39, 5.34, 18.53], [-1.66, 6.8, 18.54], [5.5, 3.15, 18.53], [1.28, 7.53, 18.52], [-1.25, 5.1, 19.17], [0.86, 2.9, 19.15], [1.7, 5.83, 19.15], [-3.35, 7.28, 19.15], [3.81, 3.64, 19.15], [-4.2, 4.37, 19.16], [-0.4, 8.02, 19.15], [-2.08, 2.18, 19.15], [-6.31, 6.56, 19.14], [6.3, 3.68, 0.91], [5.03, 5.89, 0.9], [-5.06, 5.88, 0.89], [-0.03, 1.47, 0.89], [-1.3, 3.67, 0.87], [-2.52, 5.88, 0.87], [2.54, 1.48, 0.91], [1.24, 3.64, 0.9], [-0.0, 5.84, 0.87], [5.08, 1.48, 0.9], [3.78, 3.67, 0.92], [2.51, 5.84, 0.9], [1.27, 8.04, 0.9], [7.56, 2.96, 2.96], [-2.56, 2.97, 2.95], [-3.82, 5.16, 2.95], [1.24, 0.77, 2.95], [-0.04, 2.96, 2.94], [-1.29, 5.15, 2.94], [-2.54, 7.34, 2.95], [2.5, 2.96, 2.96], [1.24, 5.14, 2.95], [-0.01, 7.33, 2.95], [5.04, 2.96, 2.97], [3.77, 5.16, 2.96], [2.51, 7.34, 2.95], [-2.57, 4.45, 5.01], [-3.84, 6.64, 5.0], [1.22, 2.25, 5.0], [-0.05, 4.44, 5.0], [-1.3, 6.63, 5.01], [3.76, 2.26, 5.02], [2.49, 4.44, 5.01], [1.23, 6.62, 5.01], [6.28, 2.24, 5.02], [5.01, 4.45, 5.02], [3.75, 6.64, 5.01], [-6.36, 6.62, 5.01], [-1.32, 2.25, 5.0], [-1.33, 3.74, 7.06], [-2.6, 5.94, 7.06], [2.47, 1.56, 7.06], [1.21, 3.72, 7.04], [-0.06, 5.92, 7.06], [5.0, 1.55, 7.08], [3.74, 3.74, 7.09], [2.49, 5.92, 7.06], [1.21, 8.09, 7.07], [6.26, 3.74, 7.07], [5.0, 5.93, 7.08], [-5.11, 5.93, 7.07], [-0.07, 1.53, 7.03], [-0.09, 2.97, 9.05], [-1.4, 5.23, 9.08], [-2.6, 7.43, 9.13], [2.46, 3.03, 9.15], [1.26, 5.2, 9.02], [4.99, 3.04, 9.16], [3.74, 5.23, 9.19], [2.46, 7.39, 9.15], [7.51, 3.0, 9.1], [-2.62, 3.03, 9.14], [-3.89, 5.24, 9.15], [1.2, 0.85, 9.09], [1.15, 2.34, 11.18], [-1.43, 6.84, 11.28], [3.67, 2.39, 11.29], [2.58, 4.61, 11.35], [-0.06, 7.42, 9.12], [6.25, 2.26, 11.2], [5.02, 4.51, 11.36], [3.67, 6.77, 11.29], [-6.39, 6.7, 11.12], [-1.39, 2.25, 11.16], [-2.72, 4.52, 11.27], [-3.87, 6.75, 11.2], [0.09, 4.91, 11.18]]}, "notes_on_the_results": {"doubts": ["For Br in place of Cu, with one Cu vacancy, at the interface: its highest hop along [-101] moves 9 atoms at once, by 10.7 Å in all, in a cell only 9.1 Å wide, so its barrier may depend on that width.", "For Br in place of Cu, with one Cu vacancy, at the interface: its highest hop along [1-21] moves 9 atoms at once, by 10.7 Å in all, in a cell only 9.1 Å wide, so its barrier may depend on that width."]}, "run_times": ["search for forms and paths on the learned potential PET-MAD, 21 runs (107 to 163 atoms): 2 to 3,303 s each on 8 vCPUs (AMD EPYC, AMD EPYC 9755, Intel Xeon).", "search for forms and paths on the learned potential PET-MAD, 4 runs (162 to 164 atoms): 50 to 13,419 s each on 16 vCPUs (AMD EPYC, AMD EPYC 9755).", "force constants on the learned potential PET-MAD, from which DFT's optimiser starts, 13 runs (162 to 163 atoms): 49 to 600 s each on 8 vCPUs (AMD EPYC, AMD EPYC 9755, Intel Xeon).", "r²SCAN relaxations of forms, paths and saddles in the DFT code, 19 runs (162 to 163 atoms): 10 to 110 s each on one H100.", "r²SCAN single point, with a search for lower electronic states, in the DFT code, 12 runs (107 to 163 atoms): 32 to 51 s each on one H100.", "PBEsol stresses of the perfect crystal, for its lattice, in the DFT code (1 atoms): 4 s on 16 vCPUs (AMD EPYC).", "PBEsol single point, with a search for lower electronic states, in the DFT code, 4 runs (162 to 163 atoms): 24 to 34 s each on one H100.", "RPBE stresses of the perfect crystal, for its lattice, in the DFT code (1 atoms): 5 s on 16 vCPUs (AMD EPYC).", "RPBE single point, with a search for lower electronic states, in the DFT code, 4 runs (162 to 163 atoms): 25 to 28 s each on one H100.", "r²SCAN single point, with a search for lower electronic states, in the DFT code (163 atoms): 45 s on one H200.", "PBEsol single point, with a search for lower electronic states, in the DFT code (163 atoms): 28 s on one H200.", "RPBE single point, with a search for lower electronic states, in the DFT code (163 atoms): 33 s on one H200.", "r²SCAN relaxations of forms, paths and saddles in the DFT code, 5 runs (107 to 108 atoms): 136 to 491 s each on 8 vCPUs (AMD EPYC 9755).", "PBEsol single point, with a search for lower electronic states, in the DFT code, 4 runs (107 to 108 atoms): 364 to 761 s each on 8 vCPUs (AMD EPYC, AMD EPYC 9755).", "RPBE single point, with a search for lower electronic states, in the DFT code, 4 runs (107 to 108 atoms): 389 to 890 s each on 8 vCPUs (AMD EPYC, AMD EPYC 9755).", "r²SCAN single point, with a search for lower electronic states, in the DFT code (108 atoms): 371 s on 16 vCPUs (AMD EPYC)."]}